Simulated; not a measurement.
{"formula": "Zn3Fe8GaO16", "space_group": "Pm", "property": "electric field gradients and quadrupole couplings", "method": {"name": "r²SCAN+U (U = 2.5 eV on Fe)", "program": "dft", "known_error": "In our tests on 74 crystals, none a known magnet or with a U, 83 quadrupole couplings lay typically 10% from the measured ones, but small ones can be far off, and in four salts with nearly degenerate d orbitals Fe's Mössbauer splittings were mostly 1.6 to 3 times too large."}, "notes": ["The gradients are for atoms at rest. Vzz is the tensor's principal value of largest size. A coupling is the size of eQVzz/h, for the isotope's tabulated quadrupole moment Q (Stone, IAEA, INDC(NDS)-0833, 2021). A site's number counts its element's sites in the structure's order.", "The gradients are those of the magnetic state, whose order, uneven filling of the orbitals or slight distortion can give a site a gradient or an asymmetry that the structure's symmetry forbids. Where it makes a site's atoms differ, the largest is given. An NQR line leaves out the hyperfine field of that order, which would split it.", "The remaining notes are on the crystal's structure and ground state.", "In our tests on oxides, the gap in r²SCAN with a U missed measured ones by 0.5 eV on average, and was about as often too wide as too narrow.", "r²SCAN+U can choose the wrong magnetic order, or give one to a crystal that really has none.", "With a U, an order of the d orbitals can distort a crystal far more than it really does."], "caution": "Some of these results are doubtful; see the notes after them.", "values": {"sites": {"Zn1": {"Vzz_1e21_V_per_m2": 0.62, "asymmetry": 0.92, "isotope": "67Zn", "quadrupole_coupling_size_MHz": 1.84, "highest_NQR_line_MHz": 0.494}, "Zn2": {"Vzz_1e21_V_per_m2": -0.6, "asymmetry": 0.44, "isotope": "67Zn", "quadrupole_coupling_size_MHz": 1.77, "highest_NQR_line_MHz": 0.512}, "Zn3": {"Vzz_1e21_V_per_m2": 1.43, "asymmetry": 0.21, "isotope": "67Zn", "quadrupole_coupling_size_MHz": 4.21, "highest_NQR_line_MHz": 1.25}, "Fe1": {"Vzz_1e21_V_per_m2": 16.5, "asymmetry": 0.02}, "Fe2": {"Vzz_1e21_V_per_m2": -2.53, "asymmetry": 0.7}, "Fe3": {"Vzz_1e21_V_per_m2": 1.96, "asymmetry": 0.81}, "Fe4": {"Vzz_1e21_V_per_m2": -1.34, "asymmetry": 0.09}, "Fe5": {"Vzz_1e21_V_per_m2": -3.34, "asymmetry": 0.37}, "Fe6": {"Vzz_1e21_V_per_m2": -1.47, "asymmetry": 0.73}, "Ga": {"Vzz_1e21_V_per_m2": 1.64, "asymmetry": 0.6, "Vzz_axis": "along a", "isotope": "69Ga", "quadrupole_coupling_size_MHz": 6.78, "highest_NQR_line_MHz": 3.59}, "O1": {"Vzz_1e21_V_per_m2": 3.14, "asymmetry": 0.44, "isotope": "17O", "quadrupole_coupling_size_MHz": 1.94, "highest_NQR_line_MHz": 0.563}, "O2": {"Vzz_1e21_V_per_m2": 3.36, "asymmetry": 0.61, "isotope": "17O", "quadrupole_coupling_size_MHz": 2.08, "highest_NQR_line_MHz": 0.587}, "O3": {"Vzz_1e21_V_per_m2": 3.08, "asymmetry": 0.12, "isotope": "17O", "quadrupole_coupling_size_MHz": 1.91, "highest_NQR_line_MHz": 0.571}, "O4": {"Vzz_1e21_V_per_m2": 2.87, "asymmetry": 0.03, "isotope": "17O", "quadrupole_coupling_size_MHz": 1.78, "highest_NQR_line_MHz": 0.534}, "O5": {"Vzz_1e21_V_per_m2": 2.63, "asymmetry": 0.06, "isotope": "17O", "quadrupole_coupling_size_MHz": 1.63, "highest_NQR_line_MHz": 0.487}, "O6": {"Vzz_1e21_V_per_m2": 5.71, "asymmetry": 0.02, "isotope": "17O", "quadrupole_coupling_size_MHz": 3.53, "highest_NQR_line_MHz": 1.06}, "O7": {"Vzz_1e21_V_per_m2": 5.63, "asymmetry": 0.0, "isotope": "17O", "quadrupole_coupling_size_MHz": 3.49, "highest_NQR_line_MHz": 1.05}, "O8": {"Vzz_1e21_V_per_m2": 2.61, "asymmetry": 0.07, "isotope": "17O", "quadrupole_coupling_size_MHz": 1.61, "highest_NQR_line_MHz": 0.484}, "O9": {"Vzz_1e21_V_per_m2": 2.67, "asymmetry": 0.13, "isotope": "17O", "quadrupole_coupling_size_MHz": 1.65, "highest_NQR_line_MHz": 0.494}, "O10": {"Vzz_1e21_V_per_m2": 3.46, "asymmetry": 0.65, "isotope": "17O", "quadrupole_coupling_size_MHz": 2.14, "highest_NQR_line_MHz": 0.601}, "O11": {"Vzz_1e21_V_per_m2": 6.28, "asymmetry": 0.38, "isotope": "17O", "quadrupole_coupling_size_MHz": 3.89, "highest_NQR_line_MHz": 1.14}, "O12": {"Vzz_1e21_V_per_m2": 2.84, "asymmetry": 0.08, "isotope": "17O", "quadrupole_coupling_size_MHz": 1.76, "highest_NQR_line_MHz": 0.526}}}, "structure": {"cell": {"a": 5.955, "b": 5.998, "c": 8.425, "beta": 90.21}, "sites": [["Zn", "1a", 0, 0, 0], ["Zn", "1a", 0.4977, 0, 0.2443], ["Zn", "1b", 0.5027, 0.5, 0.4988], ["Fe", "1a", 0.2481, 0, 0.6207], ["Fe", "1a", 0.7437, 0, 0.6229], ["Fe", "1b", 0.2484, 0.5, 0.1243], ["Fe", "1b", 0.7488, 0.5, 0.1239], ["Fe", "2c", 0.4961, 0.2459, 0.8681], ["Fe", "2c", 0.9999, 0.2495, 0.3734], ["Ga", "1b", 0.9927, 0.5, 0.7452], ["O", "1a", 0.2254, 0, 0.3779], ["O", "1a", 0.269, 0, 0.8673], ["O", "1a", 0.729, 0, 0.8647], ["O", "1a", 0.7693, 0, 0.3834], ["O", "1b", 0.2308, 0.5, 0.3627], ["O", "1b", 0.2541, 0.5, 0.8748], ["O", "1b", 0.7383, 0.5, 0.8786], ["O", "1b", 0.7687, 0.5, 0.3598], ["O", "2c", 0.4978, 0.2729, 0.1078], ["O", "2c", 0.5082, 0.238, 0.6347], ["O", "2c", 0.9877, 0.2476, 0.6166], ["O", "2c", 0.9986, 0.2709, 0.1321]], "relaxed_in": "r²SCAN+U (U = 2.5 eV on Fe)", "starting_structure": "a guess, made by putting other elements into another crystal's structure, and relaxing or resizing it with learned potentials"}, "ground_state": {"method": "r²SCAN+U", "program": "dft", "energy_above_hull_meV_per_atom": 16, "magnetic_order": "ferrimagnetic"}, "notes_on_the_results": {"notes": ["By Löwdin's projections, Ga's p orbital along the axis of Vzz holds 0.44 electrons, and the two across it 0.44 each on average. These counts move charge from anions to cations, so they compare only between sites with like neighbours, and to about 0.03 electron. In our tests an imbalance of under 0.2 electron followed the gradient poorly.", "Where the asymmetry is near 1, Vzz's sign and axis say little.", "The remaining notes are on the crystal's structure and ground state.", "The crystal's relaxation began in space group P-4m2 with 28 atoms in the primitive cell, and didn't keep that symmetry.", "Against the structure on which the magnetic orders were first compared, the lowest one's relaxation shifts atoms by up to 0.07 Å.", "The electrons with a U may settle in several states, and this is the lowest that a search found in this cell."]}, "run_times": {"this_property": ["r²SCAN+U single point with electric field gradients (56 atoms, 144 k-points, spin-polarised): 15 min on 16 vCPUs (AMD EPYC).", "r²SCAN+U single point (56 atoms, 144 k-points, spin-polarised): 17 min on 16 vCPUs (AMD EPYC).", "Together these used 8.6 vCPU-hours."]}}